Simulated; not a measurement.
{"formula": "Sc2Pt3Cu3", "space_group": "Pmmm", "property": "relaxed structure and formation energy", "method": {"name": "r²SCAN", "program": "our DFT code", "known_error": "On alloys and other crystals with few anions or none in our tests, it missed measured formation enthalpies by 0.05 eV per atom and volumes by 1.5% on average. Its competing phases and elements may have used any of our builds. Put on one zero, their energies agreed within 0.13 meV per atom in nine of ten, but about one magnetic run in fifty ended in another state."}, "notes": ["A learned potential took the relaxation's first steps, and DFT finished it. No distortion of lower symmetry was looked for, except any that an order of spins or orbitals brings, so the crystal may be unstable against one.", "The values with spin–orbit coupling rest on a further run, with no atom moved. All the others leave it out. In our tests on six compounds, our DFT code and VASP differed by 0.01 eV per atom on average in the coupling's effect on the formation energy.", "The hull is built from a list of measured and predicted phases of these elements, in the same method. Most of those were relaxed by a learned potential and then loosely by DFT, which in a few left the potential's cell as it was.", "In our tests the cohesive energies of 22 transition metals missed by 0.4 eV per atom on average, and a compound carries its elements' errors in proportion.", "The states at the Fermi level are averaged over about 0.1 eV.", "A label such as Pt1 counts that element's sites, in the structure's order.", "The formation energy is relative to hcp Sc (ferromagnetic in r²SCAN, unlike the real metal; the moments lower that metal by about 40 meV per Sc atom), fcc Pt and fcc Cu.", "Our list of phases has no other structure of this formula, so none was compared."], "values": {"formation_energy_eV_per_atom": -0.727, "energy_above_hull_meV_per_atom": 80, "cohesive_energy_eV_per_atom": 5.32, "band_gap_eV": 0.0, "states_at_fermi_level_per_eV_per_atom": 0.46, "unenhanced_sommerfeld_coefficient_mJ_per_K2_per_mol_of_atoms": 1.08, "density_g_per_cm3": 12.08, "volume_Å3_per_atom": 14.88, "magnetic_order": "none", "formation_energy_with_spin_orbit_eV_per_atom": -0.711, "band_gap_with_spin_orbit_eV": 0.0, "states_at_fermi_level_with_spin_orbit_per_eV_per_atom": 0.45, "dimensions_of_bonding": 3, "is_polar": false, "nearest_neighbours_Å": {"Cu–Cu": 2.72, "Sc–Pt": 2.72, "Pt–Cu": 2.73}, "neighbours": {"Sc": "6 Pt (2 at 2.72, 2 at 2.73 and 2 at 2.75 Å) and 6 Cu (2 at 2.76 and 4 at 2.81 Å) [cuboctahedron]", "Pt1": "4 Sc at 2.72 Å, 4 Cu at 2.76 Å and 4 Pt at 2.81 Å [cuboctahedron]", "Pt2": "8 Cu (4 at 2.73 and 4 at 2.81 Å) and 4 Sc at 2.75 Å [cuboctahedron]", "Pt3": "4 Sc at 2.73 Å, 4 Cu at 2.75 Å and 4 Pt at 2.81 Å [cuboctahedron]", "Cu1": "4 Cu at 2.72 Å, 4 Sc at 2.76 Å and 4 Pt at 2.81 Å [cuboctahedron]", "Cu2": "2 Cu at 2.72 Å, 6 Pt (2 at 2.73, 2 at 2.75 and 2 at 2.76 Å) and 4 Sc at 2.81 Å [cuboctahedron]"}, "shortest_distances_of_other_pairs_Å": {"Sc–Sc": 3.74}, "lowest_mixture_of_other_formulas": [{"formula": "ScPt2Cu", "space_group": "P4/mmm", "share_of_atoms": 0.5, "formation_energy_eV_per_atom": -0.954, "structure_is_from": "OQMD"}, {"formula": "ScPt", "space_group": "Cmcm", "share_of_atoms": 0.25, "formation_energy_eV_per_atom": -1.32, "structure_is_from": "OQMD"}, {"formula": "Cu", "share_of_atoms": 0.25}], "energy_above_that_mixture_meV_per_atom": 80}, "structure": {"cell": {"a": 3.959, "b": 3.983, "c": 7.548}, "sites": [["Sc", "2q", 0, 0, 0.2476], ["Pt", "1b", 0.5, 0, 0], ["Pt", "1d", 0.5, 0, 0.5], ["Pt", "1e", 0, 0.5, 0], ["Cu", "1g", 0, 0.5, 0.5], ["Cu", "2t", 0.5, 0.5, 0.2534]], "relaxed_in": "r²SCAN", "before_relaxation": {"source": "a calculated one from the Alexandria database", "space_group": "Pmmm", "cell": {"a": 4.003, "b": 4.049, "c": 7.546}, "sites": [["Sc", "2q", 0, 0, 0.2477], ["Pt", "1b", 0.5, 0, 0], ["Pt", "1d", 0.5, 0, 0.5], ["Pt", "1e", 0, 0.5, 0], ["Cu", "1g", 0, 0.5, 0.5], ["Cu", "2t", 0.5, 0.5, 0.2537]]}}, "notes_on_the_results": {"notes": ["The ScPt in the mixture lies 15 meV per atom below a measured form, which is in space group Pm-3m (COD 1523662).", "No lower state came from starting with parallel spins."]}, "run_times": {"relaxation_and_ground_state": ["The learned potential PET-MAD, first guess at the structure, which DFT may not use (8 atoms): 17 s on 4 vCPUs (AMD EPYC).", "Our DFT code, r²SCAN single point, 5 runs (8 atoms): from 9 s (280 k-points, light settings) to 22 s (800 k-points) on 4 vCPUs, summing to 79 s.", "Our DFT code, r²SCAN relaxation, 2 runs (8 atoms): 10 s (320 k-points, 5 steps) and 14 s (800 k-points, 4 steps) on 16 vCPUs (AMD EPYC).", "Our DFT code, r²SCAN single point with band energies (8 atoms, 392 k-points, bands at 304 k-points): 10 s on 16 vCPUs (AMD EPYC).", "Our DFT code, r²SCAN single point with density of states (8 atoms, 144 k-points, 1,152-point k-mesh for the density of states): 28 s on 4 vCPUs (AMD EPYC).", "Our DFT code, r²SCAN+SOC single point with density of states (8 atoms, 144 k-points, 1,152-point k-mesh for the density of states): 24 s on 16 vCPUs (AMD EPYC).", "Together these used 24 vCPU-minutes."]}}